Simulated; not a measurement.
{"step": "cyclo[C(CH)CCCHCH]* → CHCCHCHCC*", "face": "D0₂₃-ZrAl₃(110)", "about": "Part of a network of reactions for the thermal atomic layer deposition of ZrAl3 on itself. The slab was cut from the crystal at rev-vdW-DF2's lattice (a = 4.007, c = 17.296 Å), and is 8.6 Å thick, with its lowest 57% of atoms held and Al outermost. In rev-vdW-DF2 it had the lowest surface energy of 26 endings of 5 low-index faces that aren't polar, each in its smallest cell, at chemical potentials midway between those of the film's equilibria with its two neighbouring solids. In rev-vdW-DF2's tests of this slab with Cl, CO and an adatom, a finer k-mesh than the energies' moved an energy of adsorption by up to 0.03 eV (1.9%), a wider cell (where the site was the same) by 0.01 eV (0.7%), and more held layers by 0.05 eV (3.6%), where the percentages are of those energies' mean size. The film is taken to be this form of the crystal, though it may grow in another, or be amorphous.", "method": "Plane-wave PAW DFT in our DFT code. rev-vdW-DF2 made the structures and vibrations, from starts that learned potentials proposed, and r²SCAN+rVV10, optB88-vdW and RPBE are single points on those structures. optB88-vdW is close kin to rev-vdW-DF2, so their agreement shows little, and RPBE has no dispersion, so it binds large fragments too weakly. A star marks what is adsorbed. Each fragment is alone in its cell on a clean face, where a film that grows is crowded and rough. Energies are electronic, with no zero-point energy unless they say so. The slab is Al66Zr18, with its lowest 48 atoms held, in a cell of 1.47 nm² by 25 Å, with a dipole correction. Its k-mesh is 2×2 shifted for structures and 3×3 shifted for energies, which are extrapolated from a Gaussian smearing of 0.2 eV. Each energy had a search for lower electronic states. rev-vdW-DF2's also tested for a magnet, and the other methods have spin only where it found one. Wavenumbers are with the slab held still, so by the reduced mass the stretch of a bond to one of its atoms is too low, by up to about half where that atom is much the lighter. Reactants and products are each at their lowest found, and apart, from runs that aren't among those timed here. Atoms count as bonded within 1.22 times the sum of their covalent radii plus 0.1 Å, and hollows of different stacking aren't told apart.", "search": "The learned potential PET-MAD began 18 scans and 40 guesses with the bonds half made, and refined the lowest, which it also tried at 24 other places. Another learned potential climbed from 32 copies of the lowest tops. DFT tried 2 of the lowest paths, and a lower one may exist. Moves between sites and conformers are taken to be faster than the step. One calculator jumped between all these structures, which is the likely cause of any warning on its trajectory's energy.", "known_errors": ["Against 15 barriers of small molecules on Ru, Rh, Ir and NiAl, derived from measurements (three are those of functionals that match molecular beams, one of them RPBE), the mean absolute error was 0.41 eV (46% of the mean size) in rev-vdW-DF2, 0.50 (55%) in r²SCAN+rVV10, 0.35 (39%) in optB88-vdW and 0.16 (18%) in RPBE. On average rev-vdW-DF2 put the 7 from the gas 0.56 eV (77%) too low, the 5 splittings on the surface 0.29 eV (31%) too low and the 3 recombinations 0.28 eV (22%) too high. In rev-vdW-DF2, 29 differences between them of over 0.2 eV (0.87 on average) were 58% off, and 86% had the right sign. So rev-vdW-DF2 missed our pass mark (0.2 eV and 25%, with differences under 50% off and 85% right in sign). RPBE met it. Trends between faces are barely tested. No measured case had a halogen, a precursor or a large ligand, or was on Mo or a silicide.", "A random 162 steps were searched again on PET-MAD alone, about three times as hard and from another seed. In rev-vdW-DF2 its top was over 0.1 eV lower (about 14% of a typical barrier) in 24, and that much higher in 11. Only 10 of the lower ones were converged saddles that lead to the products, and those were at most 0.5 eV lower.", "As a test of the program alone, VASP made r²SCAN+rVV10 single points on the same structures for 1099 steps of smaller fragments without spin. Its barriers differed from our DFT code's by a mean 0.004 eV (0.6% of their mean size), and by at most 0.03."], "outcome": "The top is a saddle that was converged on DFT's forces, with a negative curvature along its mode. DFT relaxations from its two sides gave the structures before and after it. Those could stop at 0.05 eV/Å, so either may be a shelf and no true minimum.", "top_above_the_reactants_eV": {"rev-vdW-DF2": 1.62, "r²SCAN+rVV10": 1.7, "optB88-vdW": 1.59, "RPBE": 1.57, "range": "0.13 eV, 8% of their mean size (0.11 eV without RPBE)"}, "reaction_energy_eV": {"rev-vdW-DF2": 0.69, "r²SCAN+rVV10": 0.75, "optB88-vdW": 0.69, "RPBE": 0.76, "range": "0.07 eV, 10% of their mean size (0.06 eV without RPBE)", "signs": "agree"}, "rates": {"about": "By transition-state theory, at kT/h over the highest in free energy of the top and the two sides, with no tunnelling, diffusion or count of equivalent paths. Where two fragments meet, a constant is per site, and is to be multiplied by both coverages. The adsorbate's atoms vibrate harmonically on a rigid slab, with imaginary modes and those under 50 cm⁻¹ raised to that, which understates the entropy of what is loosely bound.", "°C": [200, 300, 400], "forward": {"rev-vdW-DF2_zero_point_change_to_the_top_eV": -0.1, "rev-vdW-DF2_prefactor_over_the_top_at_300_°C_per_s": "8.1e+12", "log10_rate_constant_per_s": {"rev-vdW-DF2": [-3.3, -0.4, 1.6], "r²SCAN+rVV10": [-4.2, -1.1, 1.0], "optB88-vdW": [-3.0, -0.2, 1.8], "RPBE": [-2.8, 0.0, 2.0], "range": [1.4, 1.1, 1.0], "range_without_RPBE": [1.2, 0.9, 0.8]}}, "backward": {"rev-vdW-DF2_zero_point_change_to_the_top_eV": 0.0, "rev-vdW-DF2_prefactor_over_the_top_at_300_°C_per_s": "7.1e+12", "log10_rate_constant_per_s": {"rev-vdW-DF2": [2.9, 4.7, 5.9], "r²SCAN+rVV10": [2.7, 4.5, 5.8], "optB88-vdW": [3.2, 4.9, 6.1], "RPBE": [4.2, 5.7, 6.8], "range": [1.5, 1.2, 1.0], "range_without_RPBE": [0.5, 0.4, 0.3]}}}, "in_rev-vdW-DF2": {"apart": {"cyclo[C(CH)CCCHCH]*": "C to 2 Al; C to 1 Al; C to 3 Al and 1 Zr; C to 2 Al and 1 Zr", "CHCCHCHCC*": "C to 2 Al and 1 Zr (×3); C to 1 Al (×2); C to 1 Al and 1 Zr"}, "along_the_path": {"before": {"eV_against_the_top_on_the_structures_mesh": -1.63, "parting_C3–C4_Å": 1.47, "bonded": "C to 2 Al; C to 1 Al; C to 3 Al and 1 Zr; C to 2 Al and 1 Zr"}, "top": {"eV_against_the_top_on_the_structures_mesh": 0.0, "parting_C3–C4_Å": 2.22, "bonded": "C to 2 Al; C to 1 Al (×2); C to 2 Al and 1 Zr (×2)"}, "after": {"eV_against_the_top_on_the_structures_mesh": -0.16, "parting_C3–C4_Å": 2.85, "bonded": "C to 2 Al; C to 1 Al (×2); C to 2 Al and 1 Zr; C to 1 Al and 1 Zr"}}, "at_the_top": {"bonds_to_the_slab_Å": {"C1–Al(s)": [2.04, 2.06], "C3–Al(s)": [2.21], "C4–Al(s)": [2.08, 2.1], "C4–Zr(s)": [2.34], "C5–Al(s)": [2.1, 2.52], "C5–Zr(s)": [2.62], "C6–Al(s)": [2.14]}, "own_bonds_Å": {"C1–H2": 1.1, "C1–C3": 1.41, "C4–C5": 1.41, "C5–C6": 1.46, "C6–H7": 1.1, "C3–C8": 1.35, "C6–C8": 1.44, "C8–H9": 1.1}, "bader_charge_e": -3.76, "bader_charges_e": {"C1": -1.08, "H2": 0.04, "C3": -0.3, "C4": -1.34, "C5": -0.74, "C6": -0.42, "H7": 0.04, "C8": 0.01, "H9": 0.04}, "work_function_eV": {"clean": 4.21, "with_it": 4.26}, "d_band_centre_of_the_bonded_atoms_when_clean_eV": 1.24, "largest_move_of_a_slab_atom_Å": 0.28, "wavenumbers_cm-1": "226i 183 197 251 308 324 351 440 456 480 543 594 623 693 789 802 906 980 1048 1068 1208 1255 1291 1579 2945 3023 3035", "structure_Å": "C1 0.00 0.00 1.49; H2 0.53 -0.70 2.15; C3 -1.37 0.22 1.73; C4 -2.91 -1.02 0.71; C5 -3.99 -0.14 0.92; C6 -3.66 1.08 1.67; H7 -4.43 1.60 2.25; C8 -2.28 1.15 2.10; H9 -1.92 2.01 2.66; Al(s) -0.91 -1.20 0.09; Al(s) 1.13 1.05 0.15; Zr(s) -3.27 -0.58 -1.55; Al(s) -2.86 -3.02 0.13; Al(s) -5.81 -0.21 -0.10; Al(s) -3.73 2.11 -0.20"}}, "run_times": ["a search for a fragment's poses with the learned potential PET-MAD (93 atoms): 1,293 s on 16 vCPUs (Intel Xeon).", "a search for a step's saddles with the learned potential PET-MAD (93 atoms): 1,282 s on 16 vCPUs (AMD EPYC).", "rev-vdW-DF2 search for a saddle and its ends in our DFT code, with the learned potential PET-MAD choosing the steps (93 atoms): 757 s on 16 vCPUs (Intel Xeon).", "rev-vdW-DF2 relaxation of a slab in our DFT code (84 atoms): 34 s on 16 vCPUs (Intel Xeon).", "rev-vdW-DF2 single point on a slab in our DFT code, with a search for lower electronic states, 3 runs (84 to 93 atoms): 63 to 272 s each on 16 vCPUs (AMD EPYC, Intel Xeon).", "r²SCAN+rVV10 single point on a slab in our DFT code, with a search for lower electronic states, 2 runs (84 to 93 atoms): 99 to 329 s each on 16 vCPUs (AMD EPYC, Intel Xeon).", "optB88-vdW single point on a slab in our DFT code, with a search for lower electronic states, 2 runs (84 to 93 atoms): 46 to 56 s each on 16 vCPUs (AMD EPYC).", "RPBE single point on a slab in our DFT code, with a search for lower electronic states, 2 runs (84 to 93 atoms): 31 to 46 s each on 16 vCPUs (AMD EPYC, Intel Xeon).", "searches for saddles and their ends with a learned potential, and not DFT (93 atoms): 23 s on one shared H100.", "rev-vdW-DF2 force constants of an adsorbate by finite differences in our DFT code, 2 runs (93 atoms): 321 to 592 s each on 16 vCPUs (AMD EPYC, Intel Xeon)."]}